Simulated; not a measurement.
{"molecule": "GeF2Br2", "what": "The cross section and rate for the ionisation of dibromodifluorogermane by electrons, with its polarisability, in the gas", "formula": "Br2F2Ge", "about": "Each species is calculated as one molecule in vacuum, in its lowest form found. Molecules are chosen to fill series, and some have never been made.", "series": ["The ions of MF2Br2, in the gas", "The ions of GeBr2X2, in the gas", "The ions of GeF2X2, in the gas", "The ions of GeFₙBr2, in the gas", "The ions of GeF₄₋ₙBrₙ, in the gas", "The ions of GeF2Brₙ, in the gas"], "method": {"structure": "The lowest form found of the neutral, a singlet, from starts that the learned potential OrbMol-v2 proposed. It was relaxed in ωB97X-D3(BJ), in PySCF.", "cross_section": "The binary-encounter-Bethe (BEB) model of Kim and Rudd (Phys. Rev. A 50, 3954), a formula with no fitted constant, on the binding and kinetic energies of Hartree–Fock orbitals from PySCF 2.15.1. Those are in def2-TZVP. The level with the largest share (94%) of the orbital that ωB97X-D3(BJ)'s ion lacks is moved to ωB97M-V's vertical ionisation energy, as is any that lies above that, and the others keep Hartree–Fock's energies, which are often too deep. The rates depend strongly on those levels, so they're rougher than the peak. It's the total over all the ions that a collision gives, but leaves out excitation followed by autoionisation. Orbitals of like energies are listed together. Atoms beyond Ne have that basis uncontracted, and SBKJC core potentials, after Huo and Kim (Chem. Phys. Lett. 319, 576). Ionisation from those cores is left out.", "on_G₀W₀'s_levels": "The same sum, on ωB97X-D3(BJ)'s orbitals in that basis, with their binding energies from PySCF's G₀W₀ (density-fitted, by analytic continuation), and with no level moved. Each estimates a band of the photoelectron spectrum, without spin–orbit coupling, though beyond about 20 eV a real band often breaks up into satellites. Levels that DFT puts deeper than 40 eV only keep DFT's energies, and are marked so. A level's make-up is Löwdin's, in the free atoms' orbitals.", "dipole_and_polarisability": "ωB97M-V without its VV10 term, in PySCF, with all electrons in x2c-TZVPPall and diffuse functions. The polarisability is the electronic part alone, from the dipole in small static fields."}, "checks_against_measurements": ["On 13 measured peak cross sections of main-group molecules (etchants, CO2 and halides of Si, Ga, Ge and Sn), BEB on Hartree–Fock's levels is off by a mean of 1.54 Å² (20.6%), and it misses the limits that were set beforehand (20% in values, 50% in their differences, and 85% of those with the right sign). Its mean signed error is -9.8%, and its largest is 3.71 Å². Its differences between related molecules are 38% off, and 10 of the 11 that are clearly not zero have the right sign. On those 13, BEB on G₀W₀'s levels is off by 22.7%, and misses the limits too. On 7 more (alcohols, oxides of nitrogen and C2H2), which are too few to judge, the two are off by 12.5% and 20.6%, or 16.1% and 19.5% with a rough value for SiMe4.", "The rates, and the cross sections away from the peak, aren't checked.", "On 240 measured photoelectron bands up to 20 eV, of 50 small closed-shell molecules with no metal (matched in order), G₀W₀ is off by a mean of 0.24 eV (1.6%) and at most 1.0 eV, which passes the limit of 3% that was set beforehand. On 58 measured first bands of closed shells, many with heavy atoms, G₀W₀ is off by a mean of 0.15 eV (1.3%) and at most 0.5 eV, which passes the limit of 3% that was set beforehand. Radicals' aren't checked.", "On 16 measured polarisabilities (of hydrides, halides, three metallocenes and OsO4), ωB97M-V is off by a mean of 0.31 Å³ (3.6%), which passes the limit of 6% that was set beforehand, as do its trends. It had no case like this one, so this counts as unchecked."], "vertical_ionisation_energy_eV": {"ωB97M-V": 11.57, "PBE0-D3(BJ)": 11.26, "r²SCAN-D4": 11.1, "B2GP-PLYP-D3(BJ)": 11.48, "CCSD(T)": 11.62}, "Hartree–Fock_orbitals_[binding_eV,kinetic_eV,electrons]": [[12.3, 19.1, 2, "moved to the ionisation energy"], [12.5, 18.9, 2], [12.9, 19.2, 4], [14.1, 25.2, 2], [16.0, 37.8, 2], [17.6, 86.3, 2], [18.1, 83.4, 2], [18.7, 73.8, 4], [19.1, 75.4, 2], [21.7, 54.9, 2], [29.1, 13.4, 2], [29.7, 13.1, 2], [43.2, 103.0, 4], [715.8, 1013.4, 4]], "BEB_cross_section_Å²": {"12 eV": 0.0512, "15 eV": 1.11, "20 eV": 3.45, "30 eV": 7.06, "50 eV": 10.2, "70 eV": 11.0, "100 eV": 10.8, "200 eV": 8.76, "500 eV": 5.25, "1000 eV": 3.22}, "its_peak": {"eV": 78, "Å²": 11.0}, "BEB_rate_coefficient_for_Maxwellian_electrons_m³_per_s": {"kT = 2 eV": {"value": 1.4e-16, "with_the_methods'_highest_and_lowest_ionisation_energies": [1.4e-16, 1.6e-16]}, "kT = 3 eV": {"value": 1.5e-15, "with_the_methods'_highest_and_lowest_ionisation_energies": [1.5e-15, 1.6e-15]}, "kT = 5 eV": {"value": 1.2e-14, "with_the_methods'_highest_and_lowest_ionisation_energies": [1.2e-14, 1.2e-14]}, "kT = 10 eV": {"value": 6.9e-14, "with_the_methods'_highest_and_lowest_ionisation_energies": [6.9e-14, 7.1e-14]}}, "on_G₀W₀'s_levels": {"G₀W₀_levels_[binding_eV,kinetic_eV,electrons,make-up]": [[11.8, 19.8, 4, "98% Br 4p"], [12.2, 22.1, 2, "90% Br 4p"], [12.4, 19.7, 2, "94% Br 4p"], [13.4, 36.3, 2, "66% Br 4p, 24% F 2p"], [14.9, 59.1, 2, "60% F 2p, 31% Br 4p"], [15.4, 85.2, 4, "98% F 2p"], [16.4, 61.3, 4, "68% F 2p"], [17.0, 75.7, 2, "86% F 2p"], [19.6, 47.6, 2, "46% F 2p, 24% Ge 4s"], [25.5, 13.6, 4, "84% Br 4s"], [37.0, 103.0, 4, "88% F 2s"], [674.0, 1012.9, 4, "100% F 1s", "DFT's"]], "BEB_cross_section_Å²": {"12 eV": 0.0405, "15 eV": 1.36, "20 eV": 4.12, "30 eV": 8.13, "50 eV": 11.5, "70 eV": 12.3, "100 eV": 12.1, "200 eV": 9.74, "500 eV": 5.82, "1000 eV": 3.55}, "its_peak": {"eV": 77, "Å²": 12.3}, "BEB_rate_coefficient_for_Maxwellian_electrons_m³_per_s": {"kT = 2 eV": 1.8e-16, "kT = 3 eV": 1.8e-15, "kT = 5 eV": 1.4e-14, "kT = 10 eV": 8e-14}, "agreement": "Its first level, at 11.71 eV, is within 1% of ωB97M-V's vertical ionisation energy without its spin–orbit shift. Its peak is 12% above that on Hartree–Fock's levels, and its rate at kT = 3 eV is 22% above theirs."}, "in_ωB97M-V": {"dipole_moment_D": 1.72, "mean_polarisability_Å³": 10.5}, "atoms_in_ωB97X-D3(BJ)_Å": "Ge 0.000 0.000 0.000; F -0.294 -1.199 -1.186; F -1.535 0.665 0.363; Br 0.849 -0.968 1.835; Br 1.308 1.601 -0.866", "run_times": ["ωB97X-D3(BJ) relaxations of a neutral species, with its vibrations, and its single points in four functionals and with spin–orbit coupling, and its ions at that structure, its Hartree–Fock orbitals and its dipole in small fields, in PySCF (5 atoms): 825 s on 4 vCPUs (AMD EPYC).", "ωB97X-D3(BJ) single points of a neutral and its cation, with the neutral's Hartree–Fock orbitals and G0W0 levels, in PySCF (5 atoms): 89 s on 4 vCPUs (Intel Xeon)."]}